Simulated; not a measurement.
{"material": "amorphous AlSmO₃ on GaN", "family": "amorphous insulators on GaN and silicon carbide", "design": {"channel": "GaN", "host": "Al", "guest": "Sm", "share": 0.5, "nitrogen": 0}, "what": "one cell of amorphous AlSmO₃", "formula": "Al21Sm21O63", "method": "Quenched from the melt with the learned potential PET-MAD, which also gave the vibrations, and relaxed with its cell in r²SCAN (our DFT code). The gap with vibrations is from one snapshot, so its difference from the gap at rest is noisy. A gap is at Γ. It passes over one filled level for every 20 anions, and up to as many empty ones that are spread over fewer than ten atoms. The optical permittivity is from r²SCAN in VASP.", "check_against_measurements": {"summary": "Barriers for holes were compared with 18 photoemission values from three groups, mostly of simple oxides on GaN. A change of insulator within one group's values was 0.63 eV off, against 1.03 eV for predicting no change, but among the metal oxides alone it was hardly better than predicting no change. Barriers for electrons failed the same check (1.6 eV off, no better than no change), and oxynitrides, the interface's own dipole and the other properties are unchecked.", "properties": {"barrier for holes": {"bar": "missed, with an error in a change of 0.63 eV, where 0.5 was allowed and predicting no change gives 1.03", "least_change_taken_as_resolved": "0.65 eV"}}, "failed": {"barrier for electrons": "an error in a change of 1.63 eV, against a bar of 0.50 and 1.60 for predicting no change"}}, "known_limit": "Against 12 measured cases on GaN and SiC, ten of this method's conduction edges were within about 0.8 eV, as often high as low. MgO's was about 3 eV too low, and that of an oxide of Al and Ti 1.5 eV too high. So a change in the barrier for electrons between insulators was no better than predicting none. Where our DFT code holds a lanthanide's 4f shell in the core, it uses pslibrary's PAW files with an added f projector. That projector was set by agreement with VASP, so a repeat in VASP isn't wholly independent.", "caveats": ["The learned potential treated Sm as Y. DFT has Sm with its 4f shell in the core, so the edges leave out any 4f levels.", "By our own rule, a cell is partly crystallised if its cations' strongest Bragg peak is over half a perfect crystal's. Glassy ones have 0.15 to 0.4 of it, and some lie between.", "The hybrid's gaps of these glasses can miss those of real films by about 2 eV either way. Silica's is 9.9 eV against a measured 8.9 (Afanas'ev and Stesmans, 2000), and MgO's barriers on GaN are 2.3 eV for holes and 0.1 for electrons, against a measured 1.2 and 2.8 (Supardan and colleagues, 2019)."], "quench_ps": 13.8, "partly_crystallised": false, "density_g_cm3": 5.244, "optical_permittivity_zz": 3.277, "gap_ev": {"r2scan": 4.315, "hse06": 5.328, "dielectric_dependent_pbe0": 6.576, "dielectric_dependent_pbe0_with_vibrations": 6.402}, "cations": {"Al": {"anions_around": 4.238, "median_bond_angstrom": 1.774}, "Sm": {"anions_around": 6.286, "median_bond_angstrom": 2.363}}, "largest_force_left_ev_angstrom": 0.049, "structure_from_learned_potential": {"lattice_angstrom": [[11.257, 0.0, 0.0], [0.0, 11.257, 0.0], [0.0, 0.0, 11.257]], "sites_fractional": [["Al", 0.9649, 0.0074, 0.5761], ["O", 0.6649, 0.3556, 0.5308], ["O", 0.6217, 0.9622, 0.0018], ["Al", 0.35, 0.8849, 0.4937], ["Sm", 0.6833, 0.9115, 0.2336], ["O", 0.1511, 0.9621, 0.209], ["O", 0.0305, 0.714, 0.0688], ["Sm", 0.0168, 0.8954, 0.3292], ["O", 0.3195, 0.4044, 0.1976], ["O", 0.2974, 0.5992, 0.7013], ["O", 0.4954, 0.2288, 0.222], ["O", 0.0901, 0.5322, 0.2736], ["O", 0.7249, 0.3165, 0.0087], ["O", 0.0175, 0.0207, 0.7206], ["Sm", 0.6551, 0.9967, 0.5453], ["Al", 0.5236, 0.0796, 0.7666], ["Sm", 0.8002, 0.2671, 0.6534], ["O", 0.4618, 0.3834, 0.6791], ["Al", 0.7399, 0.4248, 0.4108], ["Sm", 0.8907, 0.8362, 0.033], ["O", 0.7338, 0.3071, 0.3108], ["Al", 0.5219, 0.2922, 0.5652], ["Al", 0.0303, 0.4242, 0.5301], ["Sm", 0.2074, 0.9869, 0.7795], ["O", 0.5379, 0.1822, 0.8854], ["O", 0.3257, 0.6325, 0.2342], ["O", 0.9468, 0.4338, 0.9234], ["Sm", 0.1161, 0.1136, 0.0759], ["O", 0.1426, 0.7996, 0.824], ["O", 0.1592, 0.4483, 0.8119], ["O", 0.7294, 0.1231, 0.163], ["O", 0.4108, 0.9772, 0.8067], ["Al", 0.441, 0.1332, 0.3503], ["Al", 0.7946, 0.4283, 0.9256], ["O", 0.8558, 0.4876, 0.1534], ["Sm", 0.6871, 0.5887, 0.153], ["O", 0.5463, 0.7652, 0.2916], ["O", 0.7554, 0.6774, 0.572], ["O", 0.6444, 0.9763, 0.7553], ["Sm", 0.4198, 0.0146, 0.0211], ["Al", 0.2778, 0.5473, 0.8596], ["O", 0.7309, 0.7653, 0.1166], ["Al", 0.3478, 0.5327, 0.1153], ["Al", 0.8399, 0.7686, 0.4838], ["Sm", 0.5572, 0.3845, 0.8702], ["Sm", 0.2221, 0.1787, 0.5033], ["O", 0.9288, 0.0323, 0.9812], ["Al", 0.9841, 0.5753, 0.3736], ["O", 0.5964, 0.088, 0.376], ["O", 0.4927, 0.8505, 0.5489], ["Sm", 0.8584, 0.2972, 0.1632], ["Sm", 0.2016, 0.7775, 0.0062], ["Al", 0.4008, 0.7689, 0.2423], ["Al", 0.4213, 0.5282, 0.6324], ["O", 0.0791, 0.575, 0.5073], ["O", 0.7334, 0.8657, 0.4245], ["O", 0.7981, 0.805, 0.8587], ["O", 0.2245, 0.5607, 0.0185], ["O", 0.5634, 0.7593, 0.8728], ["O", 0.8812, 0.9292, 0.2128], ["O", 0.5666, 0.1587, 0.6374], ["O", 0.8997, 0.4484, 0.4348], ["O", 0.2333, 0.97, 0.9761], ["O", 0.1051, 0.165, 0.8845], ["O", 0.4028, 0.8105, 0.0854], ["O", 0.309, 0.1951, 0.0357], ["O", 0.975, 0.3641, 0.6616], ["O", 0.3468, 0.032, 0.4416], ["Sm", 0.0426, 0.5129, 0.0888], ["O", 0.2754, 0.1623, 0.2824], ["O", 0.5408, 0.6239, 0.6728], ["Sm", 0.5813, 0.6758, 0.4663], ["Sm", 0.2563, 0.2787, 0.8442], ["O", 0.829, 0.0859, 0.5647], ["O", 0.4946, 0.5753, 0.0707], ["Sm", 0.7471, 0.6369, 0.7624], ["O", 0.8389, 0.181, 0.8177], ["O", 0.955, 0.6032, 0.7396], ["O", 0.2659, 0.1621, 0.6913], ["O", 0.3777, 0.4304, 0.9003], ["O", 0.6752, 0.5494, 0.35], ["O", 0.4179, 0.2545, 0.4565], ["O", 0.701, 0.5502, 0.9467], ["Al", 0.3471, 0.2559, 0.1746], ["Al", 0.0068, 0.4632, 0.7837], ["O", 0.0686, 0.046, 0.4641], ["O", 0.0408, 0.2831, 0.1283], ["Sm", 0.7241, 0.1248, 0.9669], ["O", 0.3014, 0.8379, 0.3496], ["Al", 0.4748, 0.707, 0.9885], ["O", 0.412, 0.5548, 0.4798], ["Al", 0.2828, 0.9928, 0.2867], ["Al", 0.6624, 0.8765, 0.8754], ["Sm", 0.4199, 0.7739, 0.7286], ["Al", 0.6407, 0.194, 0.2665], ["O", 0.9213, 0.7131, 0.3621], ["O", 0.1528, 0.3532, 0.4714], ["O", 0.9595, 0.8483, 0.5501], ["O", 0.2572, 0.8529, 0.6147], ["Al", 0.968, 0.1011, 0.8445], ["O", 0.4257, 0.0033, 0.2206], ["O", 0.736, 0.4122, 0.7756], ["Sm", 0.0975, 0.7156, 0.6594], ["Sm", 0.2598, 0.4952, 0.3693], ["O", 0.3507, 0.6885, 0.8959]]}, "structure_after_r2scan": {"lattice_angstrom": [[11.363, -0.093, -0.171], [-0.093, 11.473, 0.065], [-0.171, 0.065, 11.497]], "sites_fractional": [["Al", 0.9588, 0.0103, 0.5763], ["O", 0.6573, 0.3574, 0.5315], ["O", 0.6316, 0.9531, 0.0049], ["Al", 0.3528, 0.8846, 0.4856], ["Sm", 0.6787, 0.9121, 0.2281], ["O", 0.1578, 0.9606, 0.2102], ["O", 0.0321, 0.7091, 0.0689], ["Sm", 0.0196, 0.8979, 0.3328], ["O", 0.3165, 0.4044, 0.1945], ["O", 0.3033, 0.5955, 0.7033], ["O", 0.4962, 0.2387, 0.2281], ["O", 0.0725, 0.5272, 0.2799], ["O", 0.7301, 0.3095, 0.0071], ["O", 0.0136, 0.0214, 0.7189], ["Sm", 0.6536, 0.9969, 0.5461], ["Al", 0.5263, 0.0775, 0.7666], ["Sm", 0.8017, 0.2747, 0.6581], ["O", 0.4593, 0.3808, 0.6764], ["Al", 0.7367, 0.4204, 0.416], ["Sm", 0.8923, 0.8345, 0.0346], ["O", 0.7349, 0.3064, 0.3174], ["Al", 0.5178, 0.2912, 0.5679], ["Al", 0.0305, 0.4225, 0.5344], ["Sm", 0.209, 0.9904, 0.7769], ["O", 0.5407, 0.1715, 0.8879], ["O", 0.3181, 0.63, 0.2332], ["O", 0.9447, 0.4455, 0.9196], ["Sm", 0.1225, 0.1158, 0.075], ["O", 0.1489, 0.8007, 0.8176], ["O", 0.1568, 0.4569, 0.8151], ["O", 0.721, 0.1245, 0.1696], ["O", 0.4128, 0.9775, 0.8017], ["Al", 0.4387, 0.1417, 0.3513], ["Al", 0.7984, 0.4405, 0.9578], ["O", 0.8437, 0.4771, 0.1184], ["Sm", 0.6769, 0.5885, 0.158], ["O", 0.548, 0.7516, 0.2837], ["O", 0.7549, 0.6831, 0.5715], ["O", 0.6431, 0.9749, 0.7606], ["Sm", 0.4278, 0.0222, 0.0173], ["Al", 0.2812, 0.5496, 0.8593], ["O", 0.7351, 0.762, 0.1222], ["Al", 0.3449, 0.5341, 0.118], ["Al", 0.8367, 0.7725, 0.4835], ["Sm", 0.5652, 0.3813, 0.8704], ["Sm", 0.2181, 0.1737, 0.4996], ["O", 0.9377, 0.0322, 0.9782], ["Al", 0.9803, 0.5749, 0.3839], ["O", 0.591, 0.0984, 0.3824], ["O", 0.4925, 0.8477, 0.5427], ["Sm", 0.86, 0.2894, 0.1714], ["Sm", 0.2028, 0.7789, 0.0048], ["Al", 0.4019, 0.7602, 0.2382], ["Al", 0.422, 0.5254, 0.6362], ["O", 0.0819, 0.569, 0.5091], ["O", 0.7329, 0.8676, 0.4214], ["O", 0.7927, 0.8009, 0.8624], ["O", 0.2289, 0.5594, 0.0156], ["O", 0.5578, 0.7608, 0.8785], ["O", 0.8827, 0.9348, 0.2112], ["O", 0.5644, 0.1607, 0.6419], ["O", 0.8954, 0.4483, 0.444], ["O", 0.2384, 0.9739, 0.9746], ["O", 0.109, 0.1622, 0.8794], ["O", 0.4043, 0.809, 0.087], ["O", 0.3155, 0.2029, 0.0331], ["O", 0.9809, 0.3695, 0.6666], ["O", 0.3471, 0.03, 0.4319], ["Sm", 0.0496, 0.5068, 0.0877], ["O", 0.282, 0.1617, 0.2727], ["O", 0.5425, 0.6205, 0.6745], ["Sm", 0.5794, 0.6706, 0.4664], ["Sm", 0.2581, 0.2855, 0.8365], ["O", 0.828, 0.0893, 0.5658], ["O", 0.4861, 0.5826, 0.0762], ["Sm", 0.7456, 0.6288, 0.7618], ["O", 0.8439, 0.1761, 0.8159], ["O", 0.9544, 0.6051, 0.7349], ["O", 0.2661, 0.1653, 0.686], ["O", 0.3829, 0.4374, 0.8945], ["O", 0.6794, 0.5442, 0.3533], ["O", 0.414, 0.2548, 0.4576], ["O", 0.6834, 0.542, 0.9504], ["Al", 0.3511, 0.2601, 0.1713], ["Al", 0.005, 0.4698, 0.785], ["O", 0.0585, 0.0479, 0.4654], ["O", 0.0442, 0.2861, 0.1271], ["Sm", 0.7327, 0.1201, 0.9659], ["O", 0.3158, 0.8374, 0.3406], ["Al", 0.4699, 0.7092, 0.9894], ["O", 0.4077, 0.5511, 0.4854], ["Al", 0.2954, 0.9894, 0.2785], ["Al", 0.6608, 0.8725, 0.8773], ["Sm", 0.418, 0.7729, 0.7249], ["Al", 0.6388, 0.1956, 0.2717], ["O", 0.9218, 0.7118, 0.3733], ["O", 0.1431, 0.3481, 0.472], ["O", 0.9537, 0.8544, 0.5509], ["O", 0.2572, 0.8547, 0.6001], ["Al", 0.9711, 0.0987, 0.8414], ["O", 0.4348, 0.0093, 0.2161], ["O", 0.7423, 0.4169, 0.7826], ["Sm", 0.092, 0.7208, 0.6523], ["Sm", 0.255, 0.4873, 0.3708], ["O", 0.3473, 0.6907, 0.8958]]}, "run_times": ["r²SCAN and HSE06 on the channel's crystal in our DFT code (4 atoms): 11 s on 16 vCPUs (Intel Xeon).", "melt, quench and vibrations of the glass with PET-MAD, 6 runs (105 atoms): 2,243 to 2,611 s each on 4 vCPUs (AMD EPYC).", "r²SCAN relaxation of the glass in our DFT code, 6 runs (105 atoms): 200 to 678 s each on 16 vCPUs (AMD EPYC, Intel Xeon).", "levels of the glass in our DFT code, once with HSE06 and twice with dielectric-dependent PBE0, 6 runs (105 atoms): 163 to 250 s each on 16 vCPUs (AMD EPYC).", "melt and quench of the insulator on the channel with PET-MAD, 10 runs (292 atoms): 1,273 to 4,472 s each on 16 vCPUs (AMD EPYC).", "r²SCAN relaxation of the stack in our DFT code, 10 runs (382 atoms): 460 to 1,142 s each on 16 vCPUs (AMD EPYC, Intel Xeon)."]}